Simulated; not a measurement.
{"molecule": "Ir(iPr-amd)(CO)", "what": "The cross section and rate for the ionisation of carbonyl(N,N'-diisopropylacetamidinato)iridium by electrons, with its polarisability, in the gas", "formula": "C9H17IrN2O", "ligands": {"iPr-amd": "N,N'-diisopropylacetamidinato", "CO": "carbonyl"}, "about": "Each species is calculated as one molecule in vacuum, in its lowest form found. Molecules are chosen to fill series, and some have never been made.", "series": ["The ions of Ir(CO)X, in the gas", "The ions of Ir(iPr-amd)(CO)ₙ, in the gas"], "method": {"structure": "The lowest form found of the neutral, a singlet, from starts that the learned potential OrbMol-v2 proposed. It was relaxed in ωB97X-D3(BJ), in PySCF.", "cross_section": "The binary-encounter-Bethe (BEB) model of Kim and Rudd (Phys. Rev. A 50, 3954), a formula with no fitted constant, on the binding and kinetic energies of Hartree–Fock orbitals from PySCF 2.15.1. Those are in def2-TZVP. The level with the largest share (85%) of the orbital that ωB97X-D3(BJ)'s ion lacks is moved to ωB97M-V's vertical ionisation energy, as is any that lies above that, and the others keep Hartree–Fock's energies, which are often too deep. The rates depend strongly on those levels, so they're rougher than the peak. It's the total over all the ions that a collision gives, but leaves out excitation followed by autoionisation. Orbitals of like energies are listed together. Atoms beyond Ne have that basis uncontracted, and SBKJC core potentials, after Huo and Kim (Chem. Phys. Lett. 319, 576). Ionisation from those cores is left out.", "on_G₀W₀'s_levels": "The same sum, on ωB97X-D3(BJ)'s orbitals in that basis, with their binding energies from PySCF's G₀W₀ (density-fitted, by analytic continuation), and with no level moved. Each estimates a band of the photoelectron spectrum, without spin–orbit coupling, though beyond about 20 eV a real band often breaks up into satellites. Levels that DFT puts deeper than 40 eV only keep DFT's energies, and are marked so. A level's make-up is Löwdin's, in the free atoms' orbitals.", "dipole_and_polarisability": "ωB97M-V without its VV10 term, in PySCF, with all electrons in x2c-TZVPPall and diffuse functions. The polarisability is the electronic part alone, from the dipole in small static fields."}, "checks_against_measurements": ["On 1 measured peak cross section of a transition metal's compound, BEB on Hartree–Fock's levels is off by 0.30 Å² (2.0%), but that is too few to judge. BEB on G₀W₀'s levels is off by 9.7%.", "The rates, and the cross sections away from the peak, aren't checked.", "On 23 measured first photoelectron bands of transition metals' compounds (mostly closed shells), G₀W₀ is off by a mean of 0.25 eV (2.6%) and at most 0.7 eV, which passes the limit of 5% that was set beforehand. Their deeper levels aren't checked.", "On 16 measured polarisabilities (of hydrides, halides, three metallocenes and OsO4), ωB97M-V is off by a mean of 0.31 Å³ (3.6%), which passes the limit of 6% that was set beforehand, as do its trends. It had no case like this one, so this counts as unchecked."], "vertical_ionisation_energy_eV": {"ωB97M-V": 6.83, "PBE0-D3(BJ)": 6.75, "r²SCAN-D4": 6.65, "B2GP-PLYP-D3(BJ)": 7.0}, "Hartree–Fock_orbitals_[binding_eV,kinetic_eV,electrons]": [[8.1, 53.7, 2, "moved to the ionisation energy"], [8.3, 46.6, 2], [9.1, 55.1, 2], [10.5, 53.7, 4], [11.8, 45.1, 2], [12.4, 37.7, 2], [12.7, 36.4, 2], [13.4, 35.5, 4], [13.7, 35.0, 2], [14.0, 31.8, 2], [14.3, 35.8, 2], [14.6, 28.9, 6], [15.5, 29.1, 4], [15.9, 30.9, 2], [16.3, 32.4, 2], [16.4, 42.4, 2], [16.5, 50.5, 2], [16.6, 30.1, 2], [17.1, 29.0, 2], [17.6, 50.0, 2], [18.3, 35.4, 2], [18.8, 32.6, 2], [19.8, 39.7, 2], [21.1, 43.8, 2], [21.3, 57.1, 2], [23.0, 39.8, 2], [25.3, 35.0, 4], [27.3, 39.7, 4], [29.1, 37.7, 2], [31.9, 47.2, 2], [34.9, 49.1, 2], [39.6, 76.6, 2], [65.3, 59.9, 6], [112.6, 45.6, 2], [306.3, 436.0, 18], [423.0, 601.8, 4], [560.7, 794.4, 2]], "BEB_cross_section_Å²": {"8 eV": 0.263, "10 eV": 1.1, "12 eV": 2.31, "15 eV": 4.99, "20 eV": 11.6, "30 eV": 21.9, "50 eV": 30.9, "70 eV": 33.1, "100 eV": 32.6, "200 eV": 26.3, "500 eV": 15.6, "1000 eV": 9.52}, "its_peak": {"eV": 78, "Å²": 33.2}, "BEB_rate_coefficient_for_Maxwellian_electrons_m³_per_s": {"kT = 2 eV": {"value": 1.4e-15, "with_the_methods'_highest_and_lowest_ionisation_energies": [1.3e-15, 1.5e-15]}, "kT = 3 eV": {"value": 8.4e-15, "with_the_methods'_highest_and_lowest_ionisation_energies": [8.1e-15, 8.7e-15]}, "kT = 5 eV": {"value": 4.6e-14, "with_the_methods'_highest_and_lowest_ionisation_energies": [4.5e-14, 4.7e-14]}, "kT = 10 eV": {"value": 2.3e-13, "with_the_methods'_highest_and_lowest_ionisation_energies": [2.2e-13, 2.3e-13]}}, "on_G₀W₀'s_levels": {"G₀W₀_levels_[binding_eV,kinetic_eV,electrons,make-up]": [[6.9, 56.8, 2, "48% Ir 5d, 42% N 2p"], [7.0, 45.6, 2, "73% Ir 5d, 23% Ir 6s"], [7.8, 55.6, 2, "71% Ir 5d"], [8.9, 57.0, 2, "77% Ir 5d"], [9.0, 50.2, 2, "49% Ir 5d, 35% N 2p"], [10.6, 46.4, 2, "45% N 2p, 27% C 2p"], [11.7, 36.6, 4, "54% C 2p, 26% H 1s"], [12.6, 36.0, 6, "56% C 2p, 27% H 1s"], [12.9, 32.7, 2, "47% C 2p, 29% H 1s"], [13.2, 38.0, 2, "39% C 2p, 24% N 2p"], [13.7, 30.0, 6, "56% C 2p, 35% H 1s"], [14.4, 30.0, 4, "64% C 2p, 27% H 1s"], [14.5, 49.7, 2, "58% O 2p, 33% C 2p"], [14.6, 38.2, 2, "51% C 2p, 22% O 2p"], [14.8, 43.1, 2, "42% C 2p, 36% O 2p"], [15.3, 30.8, 4, "62% C 2p, 22% H 1s"], [15.4, 51.4, 2, "30% O 2p, 29% C 2p"], [15.5, 29.2, 2, "55% C 2p, 20% N 2p"], [16.5, 35.4, 2, "54% C 2p"], [17.0, 33.1, 2, "51% C 2p, 26% N 2p"], [17.6, 45.1, 2, "34% C 2p"], [18.2, 52.5, 2, "26% C 2s"], [19.0, 40.3, 2, "28% C 2p, 27% H 1s"], [20.4, 40.9, 2, "29% C 2s, 24% N 2p"], [22.4, 35.9, 4, "48% C 2s, 32% H 1s"], [23.7, 43.7, 2, "39% C 2s, 22% C 2p"], [23.8, 37.8, 2, "44% C 2s, 26% H 1s"], [25.2, 38.8, 2, "58% C 2s"], [27.1, 47.8, 2, "36% N 2s, 28% C 2s"], [29.5, 49.9, 2, "41% N 2s, 33% C 2s"], [33.2, 77.7, 2, "58% O 2s"], [57.6, 60.7, 2, "100% Ir 5p", "DFT's"], [58.8, 60.3, 4, "98% Ir 5p", "DFT's"], [101.6, 46.7, 2, "97% Ir 5s", "DFT's"], [280.3, 435.5, 18, "99% C 1s", "DFT's"], [392.2, 601.3, 4, "100% N 1s", "DFT's"], [523.9, 793.7, 2, "100% O 1s", "DFT's"]], "BEB_cross_section_Å²": {"8 eV": 0.493, "10 eV": 2.0, "12 eV": 3.76, "15 eV": 7.63, "20 eV": 15.9, "30 eV": 27.6, "50 eV": 37.0, "70 eV": 38.9, "100 eV": 37.8, "200 eV": 30.1, "500 eV": 17.7, "1000 eV": 10.7}, "its_peak": {"eV": 73, "Å²": 39.0}, "BEB_rate_coefficient_for_Maxwellian_electrons_m³_per_s": {"kT = 2 eV": 2.3e-15, "kT = 3 eV": 1.3e-14, "kT = 5 eV": 6.5e-14, "kT = 10 eV": 2.9e-13}, "agreement": "Its first level, at 6.88 eV, is within 1% of ωB97M-V's vertical ionisation energy without its spin–orbit shift. Its peak is 17% above that on Hartree–Fock's levels, and its rate at kT = 3 eV is 53% above theirs."}, "in_ωB97M-V": {"dipole_moment_D": 4.58, "mean_polarisability_Å³": 25.3}, "atoms_in_ωB97X-D3(BJ)_Å": "Ir 0.000 0.000 0.000; C 1.451 -2.881 -1.639; C 1.695 -2.655 -0.146; C 3.079 -2.068 0.132; N 0.664 -1.814 0.433; C -0.417 -2.206 1.105; C -0.652 -3.610 1.583; N -1.221 -1.168 1.257; C -2.566 -1.201 1.800; C -2.922 0.199 2.293; C -3.567 -1.700 0.753; H 2.214 -3.555 -2.060; H 0.458 -3.323 -1.811; H 1.494 -1.926 -2.185; H 1.632 -3.631 0.366; H 3.195 -1.091 -0.360; H 3.231 -1.927 1.212; H 3.865 -2.737 -0.252; H -0.860 -4.270 0.726; H -1.507 -3.653 2.270; H 0.237 -3.997 2.101; H -2.591 -1.884 2.669; H -2.913 0.910 1.450; H -3.926 0.218 2.745; H -2.191 0.546 3.038; H -3.323 -2.724 0.429; H -3.535 -1.050 -0.136; H -4.595 -1.700 1.151; C 1.300 0.637 -1.113; O 2.141 0.983 -1.829", "run_times": ["ωB97X-D3(BJ) relaxations of a neutral species, with its vibrations, and its single points in four functionals and with spin–orbit coupling, and its ions at that structure, its Hartree–Fock orbitals and its dipole in small fields, in PySCF (30 atoms): 3,854 s on 16 vCPUs (AMD EPYC).", "ωB97X-D3(BJ) single points of a neutral and its cation, with the neutral's Hartree–Fock orbitals and G0W0 levels, in PySCF (30 atoms): 364 s on 32 vCPUs (AMD EPYC)."]}